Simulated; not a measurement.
{"formula": "CuHg2AlS4", "space_group": "I-4", "property": "Seebeck coefficient against doping and temperature", "of": {"carriers": "electrons"}, "method": {"name": "Boltzmann equation at a constant relaxation time, on HSE06's bands with spin–orbit coupling, as our own script fitted them to its levels and r²SCAN's", "program": "The DFT code and BoltzTraP2 26.3.1", "known_error": "In our tests on 16 doped crystals with gaps under 1 eV in r²SCAN, it missed 66 measured coefficients by 20 μV/K in the median, and nine in ten by under 70."}, "notes": ["BoltzTraP2 interpolated the bands from 259 k-points that symmetry leaves distinct, and misses further points near the edges by about 2 meV.", "Each mass is that of one parabolic band with as many electrons and the same conductivity or Seebeck coefficient.", "The values without an axis are for grains of all orientations side by side.", "While one sign of carrier conducts, the coefficient depends on how the relaxation time changes with energy, and not on its length. The second set of values has scattering in proportion to the density of states, which in doped crystals missed measurements by more, nearly always falling short, and sometimes had the wrong sign.", "The highest power factor is sought among the dopings of 10¹⁷ to 10²¹ per cm³ that give the coefficient the carriers' own sign, and leave the Fermi level within 0.5 eV of the gap.", "Doping only moves the Fermi level in the static crystal's bands, which is crude at 10²¹ per cm³. Phonon drag and polarons are left out, and whether the crystal can be so doped or so heated isn't calculated.", "The remaining notes are on the crystal's structure and ground state.", "r²SCAN puts Cu's and Ag's filled d levels too high, so such a compound's gap is typically 0.6 to 1.1 eV too narrow, and can close."], "caution": "Some of these results are doubtful; see the notes after them.", "structure": {"cell": {"a": 5.648, "c": 10.938}, "sites": [["Cu", "2a", 0, 0, 0], ["Hg", "2b", 0, 0, 0.5], ["Hg", "2c", 0, 0.5, 0.25], ["Al", "2d", 0, 0.5, 0.75], ["S", "8g", 0.2057, 0.2531, 0.8745]], "relaxed_in": "r²SCAN", "starting_structure": "a calculated one from the Alexandria database"}, "values": {"net_doping_per_cm3": [1e+18, 1e+19, 1e+20, 1e+21], "seebeck_coefficient_microvolt_per_K": {"300 K": [-264, -101, -28, null], "600 K": [-356, -173, -56, null], "900 K": [-413, -224, -83, null]}, "seebeck_coefficient_with_scattering_by_density_of_states_microvolt_per_K": {"300 K": [-212, -63, -7, null], "600 K": [-298, -120, -17, null], "900 K": [-350, -163, -31, null]}, "seebeck_coefficient_by_axis_microvolt_per_K": {"a": {"300 K": [-264, -102, -28, null], "600 K": [-356, -173, -56, null], "900 K": [-414, -224, -84, null]}, "c": {"300 K": [-263, -100, -27, null], "600 K": [-354, -172, -54, null], "900 K": [-411, -222, -80, null]}}, "conductivity_over_relaxation_time_1e18_per_ohm_m_s": {"300 K": [0.16, 1.5, 11, null], "600 K": [0.15, 1.4, 11, null], "900 K": [0.14, 1.3, 10, null]}, "conductivity_over_relaxation_time_by_axis_1e18_per_ohm_m_s": {"a": {"300 K": [0.17, 1.6, 12, null], "600 K": [0.16, 1.5, 11, null], "900 K": [0.14, 1.4, 11, null]}, "c": {"300 K": [0.15, 1.3, 9.5, null], "600 K": [0.13, 1.3, 9.2, null], "900 K": [0.12, 1.2, 8.9, null]}}, "undoped_seebeck_coefficient_microvolt_per_K": {"900 K": -524}, "undoped_seebeck_coefficient_with_scattering_by_density_of_states_microvolt_per_K": {"900 K": -712}, "undoped_seebeck_coefficient_by_axis_microvolt_per_K": {"a": {"900 K": -534}, "c": {"900 K": -503}}, "undoped_conductivity_over_relaxation_time_1e18_per_ohm_m_s": {"900 K": 0.0022}, "undoped_conductivity_over_relaxation_time_by_axis_1e18_per_ohm_m_s": {"a": {"900 K": 0.0023}, "c": {"900 K": 0.002}}, "undoped_carriers_of_each_sign_per_cm3": {"900 K": 1.4e+16}, "fermi_level_above_the_conduction_band_bottom_eV": {"300 K": [-0.01, 0.09, 0.38, null], "600 K": [-0.08, 0.07, 0.37, null], "900 K": [-0.18, 0.02, 0.35, null]}, "conductivity_mass_in_electron_masses": {"300 K": [0.17, 0.19, 0.26, null], "600 K": [0.19, 0.2, 0.27, null], "900 K": [0.21, 0.22, 0.27, null]}, "seebeck_mass_in_electron_masses": {"300 K": [0.16, 0.17, 0.2, null], "600 K": [0.17, 0.17, 0.2, null], "900 K": [0.18, 0.18, 0.21, null]}, "highest_power_factor_over_relaxation_time_1e10_W_per_m_K2_s": {"300 K": 1.6, "600 K": 4.4, "900 K": 7.8}, "doping_at_that_power_factor_per_cm3": {"300 K": 6e+18, "600 K": 2e+19, "900 K": 4e+19}, "seebeck_coefficient_at_that_power_factor_microvolt_per_K": {"300 K": -135, "600 K": -134, "900 K": -135}, "gap_of_these_bands_eV": 1.33}, "ground_state": {"method": "r²SCAN", "program": "dft", "energy_above_hull_meV_per_atom": 16, "magnetic_order": "none"}, "notes_on_the_results": {"notes": ["The bands are r²SCAN's, corrected by a fit to HSE06's own levels at 45 k-points. Near the edges the fit misses a point that is left out of it by about 3 meV, on average.", "The bands have a gap of 1.33 eV, against a gap of 0.47 eV in r²SCAN with spin–orbit coupling.", "Within 0.3 eV of their bottom, the conduction bands have minima at Γ (one valley).", "The undoped values hang on the gap, and the coefficient above all on the assumption that electrons and holes have the same relaxation time. At 900 K they hold only for a perfect crystal, since a real one's defects can outnumber so few carriers. At 900 K the coefficient can be tens of μV/K off, since the sums count no state over 18 kT from the Fermi level. At 300 and 600 K the gap is too wide for the sums to give them.", "A null Seebeck coefficient at one doping is where the Fermi level would lie over 0.5 eV beyond the gap, which wasn't calculated."]}, "run_times": {"this_property": ["r²SCAN+SOC single point with band energies, 6 runs (8 atoms, 5×5×5 k-mesh): from 11 s (bands at 6 k-points) to 28 s (bands at 109 k-points) on 16 vCPUs (AMD EPYC), summing to 1.8 min.", "Gaussian-process model of a hybrid's correction to the bands, 3 runs: 1 to 2 s each on 4 vCPUs (AMD EPYC), summing to 5 s.", "HSE06+SOC single point with band energies, 2 runs (8 atoms, 3×3×3 k-mesh, light settings): 97 s (bands at 17 k-points) and 2.4 min (bands at 22 k-points) on 16 vCPUs (AMD EPYC).", "BoltzTraP2, band interpolation and Boltzmann transport (8 atoms, 10 bands, 259 irreducible k-points): 18 s on 4 vCPUs (AMD EPYC).", "BoltzTraP2, band interpolation and search for valleys (8 atoms, 10 bands, 259 irreducible k-points): 15 s on 4 vCPUs (AMD EPYC).", "Together these used 94 vCPU-minutes."]}}